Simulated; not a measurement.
{"formula": "ZnWF6", "space_group": "R-3", "property": "lattice thermal conductivity", "of": {"temperature_K": 300}, "method": {"name": "the phonons' Boltzmann equation with three-phonon, four-phonon and isotope scattering but none by spins, and wave-like tunnelling between branches, on forces from r²SCAN+U", "program": "The DFT code, phono3py 4.13 and FourPhonon 1.3, with our own scripts for the force constants", "known_error": "Our test against measurement left out runs that failed such a check."}, "notes": ["The crystal is taken as perfectly ordered, and any mixing of its elements on one kind of site, as in a solid solution, would usually lower the conductivity, and greatly if their masses differ widely.", "The forces are those of the ferromagnetic state that was calculated, at 0 K. Heat that the spins carry is left out, and so is their scattering of phonons. That scattering would lower the lattice's part, above all where the spins are disordered. In our test at 300 K, MnF₂, MnO and MnTe, and NiO and Fe₂O₃ with a U, came out at 0.7 to 1.4 times their measured conductivities, but Cr₂O₃ at 3.4 times.", "Wavevectors q are in the reciprocal axes of the conventional cell.", "The values leave out spin–orbit coupling.", "The remaining notes are on the crystal's structure and ground state.", "The gap in r²SCAN+U may be too narrow, but a U on Mo or W can also open a gap in a crystal that is really a metal.", "The magnetic orders were compared without spin–orbit coupling, which is strong on W, and can change which is lowest.", "r²SCAN+U can choose the wrong magnetic order, or give one to a crystal that really has none."], "caution": "Some of these results are doubtful; see the notes after them.", "values": {"conductivity_W_per_m_K": null}, "structure": {"cell": {"a": 5.075, "c": 14.202}, "sites": [["Zn", "3a", 0, 0, 0], ["W", "3b", 0, 0, 0.5], ["F", "18f", 0.0069, 0.3712, 0.2503]], "relaxed_in": "r²SCAN+U (U = 3 eV on W)", "starting_structure": "a calculated one from the Materials Project"}, "ground_state": {"method": "r²SCAN+U", "program": "dft", "energy_above_hull_meV_per_atom": 0, "magnetic_order": "ferromagnetic", "kind_of_order_is_decided_in_this_method": false}, "notes_on_the_results": {"notes": ["The conductivity isn't settled, since the fitted force constants miss the cubic forces by 27.7%, where the limit is 25%. That is a failure of the fit, which in a magnet or a metal can come of the electrons changing their state as the atoms move.", "The solution itself came to 3.79 W/(m K), as a mean over directions. That and the figures below may be far off, and count as no values. The force constants were fitted to the forces in 170 randomly displaced supercells, with Born charges found by perturbation theory with PBEsol+U, on the crystal as relaxed in that, with a U of 6.2 eV on W.", "By direction, the solution came to 3.32 W/(m K) in the plane of a and b, and 4.74 along c.", "The heat capacity is 2.68 MJ/(m³ K). In displacements as large as classical thermal motion's, the cubic forces are 22% of the harmonic ones. The strongest bonds set that figure, which says little of a loosely held atom. Over all the modes, most of which carry little heat, the phonons' widths are on average 6.2% of their frequencies. Four-phonon collisions make 12% of the scattering of those that carry the heat.", "Half of the heat is carried by phonons below 57 cm⁻¹, and nine tenths below 154, in a spectrum that reaches 645. Half is carried by free paths of over 9.4 nm, in modes that hold 3.2% of the heat capacity. Half is carried by phonons that are faster than 2.6 km/s, and half by those that live longer than 3.6 ps. These medians follow whichever modes still carry the heat, so more scattering can raise them.", "By frequency, in steps of 50 cm⁻¹ from zero, the shares of the heat are 42, 41, 7, 3, 2 and 2%, with 4% above 300. By branch, counted from the lowest at each wavevector, the first 6 carry 28, 31, 24, 1, 2 and 3%, and the other 18 together 11%.", "These are the 8 modes with the largest shares of the heat on this mesh of 1,089 wavevectors, each with its number of equivalent wavevectors, its frequency, speed and lifetime, and their joint share: branch 2 at q = (1/11, 0, 0), ×6, 15 cm⁻¹, 3.4 km/s, 40 ps, 5.0%; branch 3 at q = (1/11, 0, 0), ×6, 22 cm⁻¹, 3.9 km/s, 15 ps, 2.5%; branch 1 at q = (1/11, 0, 0), ×6, 13 cm⁻¹, 2.9 km/s, 26 ps, 2.4%; branch 3 at q = (0, 0, 1/3), ×2, 32 cm⁻¹, 4.0 km/s, 22 ps, 1.6%; branch 2 at q = (0, 1/11, 1/3), ×6, 20 cm⁻¹, 2.6 km/s, 21 ps, 1.6%; branch 3 at q = (1/11, 0, 1/3), ×6, 38 cm⁻¹, 3.7 km/s, 10 ps, 1.5%; branch 2 at q = (2/11, 0, 0), ×6, 31 cm⁻¹, 3.3 km/s, 12 ps, 1.1%; branch 3 at q = (0, 1/11, 1/3), ×6, 43 cm⁻¹, 3.9 km/s, 6.4 ps, 1.0%. The modes nearest Γ also stand for the longer waves that the mesh misses, so their shares, and those of the lowest frequencies, depend on the mesh.", "It would be 12% higher without four-phonon scattering, the same with one isotope of each element, and 1% lower by relaxation times, which treat every collision as resisting the flow. Tunnelling between modes gives 13% of it, or 0.48 W/(m K), which is left out of the shares of the heat above. Our own correction for the longest sound waves, which phono3py's mesh samples poorly, gives 7% of the conductivity. In grains of 100 nm, whose walls scatter every phonon, it is 3.28 W/(m K), or 87% as much. That includes 0.48 W/(m K) of tunnelling, which was calculated again with the walls' scattering added to the modes' widths. Of the heat in those grains, tunnelling aside, half is carried below 62 cm⁻¹ and nine tenths below 178, and the lowest three branches carry 80%. With tunnelling, the conductivity within such a grain is 2.90 W/(m K) along a, 2.90 along b and 4.03 along c. Tunnelling isn't calculated again for the mean values without four-phonon scattering and with one isotope of each element, but is held at 0.48 W/(m K).", "By the fitted force constants, the lowest optical mode at Γ is 119 cm⁻¹, with 100% of its kinetic energy on F; and the lowest mode of the waves that double the cell, at q = (0, 1/2, 1), is 49 cm⁻¹, with 56% of its kinetic energy on W, 23% on F and 21% on Zn. A mode can be low because its atoms are heavy, so these shares needn't show which atom is held most loosely.", "At 300 K its phonons are strongly damped. Heat then also shifts their frequencies, which is left out, and can change the value by a third or more.", "A separate calculation of its harmonic spectrum, by frozen waves, found no imaginary mode at its own wavevectors.", "The remaining notes are on the crystal's structure and ground state.", "The magnetic order is undecided, since the lowest states are too close to rank with confidence.", "The gap depends on the order: in r²SCAN+U and on the same k-points, another state, with opposed spins and no net moment, has a gap that is 0.05 eV wider."]}, "run_times": {"this_property": ["Drawing of randomly displaced supercells: 2 s on 4 vCPUs (AMD EPYC).", "r²SCAN+U single point, 112 runs (spin-polarised): from 14 s (32 atoms, 12 k-points) to 1.9 min (40 atoms, 12 k-points) on 16 vCPUs (AMD EPYC), summing to 54 min.", "r²SCAN+U single point, 62 runs (spin-polarised): from 22 s to 88 s (both of those: 24 atoms, 12 k-points) on 4 vCPUs (AMD EPYC), summing to 45 min.", "PBEsol+U single point, 5 runs (8 atoms, spin-polarised): from 4 s (4×4×4 k-mesh, light settings) to 13 s (7×7×7 k-mesh) on 4 vCPUs (AMD EPYC), summing to 38 s.", "PBEsol+U search for the lowest filling of the orbitals, 2 runs (8 atoms, 25 k-points, spin-polarised, light settings): 3 to 10 s each on 4 vCPUs (AMD EPYC).", "PBEsol+U relaxation (8 atoms, 98 k-points, spin-polarised, 7 steps): 13 s on 4 vCPUs (AMD EPYC).", "PBEsol+U single point with band energies, 2 runs (8 atoms, 7×7×7 k-mesh, spin-polarised): 12 s (bands at 10 k-points) and 19 s (bands at 92 k-points) on 4 vCPUs (AMD EPYC).", "PBEsol+U DFPT permittivity and Born charges with their ground state (8 atoms, 98 k-points, further k-points of its own for the field's response, spin-polarised): 25 s on 16 vCPUs (AMD EPYC).", "phono3py and FourPhonon, phonon Boltzmann transport with three-phonon scattering and randomly sampled four-phonon processes, after a fit of force constants to given forces (8 atoms, 1,089 three-phonon q-points): 3.6 min on 16 vCPUs (AMD EPYC).", "Together these used 19 vCPU-hours."]}}